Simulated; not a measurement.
{"formula": "BaMn2As2", "space_group": "I4/mmm", "property": "the gap in a hybrid made for molecules, with unscreened exchange at long range", "method": {"name": "a long-range corrected hybrid, starting from the crystal as relaxed in r²SCAN", "program": "dft", "settings": {"hybrid": "LC-wPBE"}, "run_in": "LC-ωPBE", "as_run": ["The DFT code calculated the crystal as relaxed in r²SCAN, with no atom moved and in its magnetic order, in LC-ωPBE, which has no exact exchange at short range and 100% at long range, on PBE."], "in_general": "CAM-B3LYP (Yanai et al., 2004) and LC-ωPBE (Vydrov and Scuseria, 2006) lack a crystal's screening. Spin–orbit coupling and zero-point motion are left out. Allowing for those, in our tests CAM-B3LYP's gaps were 1 to 3 eV too wide in semiconductors and main-group oxides, and LC-ωPBE's 4 to 5, reaching 5 and 7 with partly filled d shells. CAM-B3LYP was within about 1 eV in alkali halides and alkaline-earth fluorides. The DFT code gives the levels and the moments. Our own scripts find the band edges, taking levels between the k-mesh's points from a like hybrid of shorter range."}, "notes": ["The DFT code calculated the crystal as relaxed in r²SCAN, with no atom moved and in its magnetic order, in LC-ωPBE, which has no exact exchange at short range and 100% at long range, on PBE."], "structure": {"cell": {"a": 4.162, "c": 13.491}, "sites": [["Ba", "2a", 0, 0, 0], ["Mn", "4d", 0, 0.5, 0.25], ["As", "4e", 0, 0, 0.3593]], "relaxed_in": "r²SCAN", "starting_structure": "a calculated one from the Materials Project"}, "values": {"band_gap_by_LC-ωPBE_in_eV": 5.04}, "notes_on_the_results": {"notes": ["Band gap (LC-ωPBE): 5.04 eV, indirect, from Γ to the zone-boundary point k = (0, 0, 1). The least direct gap is 5.42 eV, at the zone-boundary point k = (0, 0, 1). r²SCAN's own gap is 0.59 eV, from Γ to a point near k = (0, 0, 0.65), and its least direct gap is 0.79 eV. Here k is in the reciprocal axes of the conventional cell.", "Moments in LC-ωPBE: Mn 4.20 (3.94 before) μB, with a net moment of 0.00 μB per formula unit."]}, "run_times": {"this_calculation": ["LC-ωPBE single point (5 atoms, 75 k-points, spin-polarised): 43 s on 16 vCPUs (Intel Xeon).", "The DFT code, double-range-separated hybrid single point with band energies, 2 runs (5 atoms, 75 k-points, spin-polarised): 50 s (bands at 2 k-points) and 89 s (bands at 4 k-points) on 16 vCPUs (AMD EPYC).", "Together these used 49 vCPU-minutes."]}}